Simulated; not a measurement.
{"formula": "Sr2MgAg7", "space_group": "P-4m2", "property": "electric field gradients and quadrupole couplings", "method": {"name": "r²SCAN", "program": "dft", "known_error": "In our tests on 74 crystals, 83 quadrupole couplings of various elements lay typically 10% from the measured ones, and within 25% four times in five, though small ones can be far off."}, "caution": "Some of these results are doubtful; see the notes after them.", "values": {"sites": null}, "structure": {"cell": {"a": 4.299, "c": 12.648}, "sites": [["Sr", "2g", 0, 0.5, 0.259], ["Mg", "1a", 0, 0, 0], ["Ag", "1b", 0.5, 0.5, 0], ["Ag", "1c", 0.5, 0.5, 0.5], ["Ag", "1d", 0, 0, 0.5], ["Ag", "2g", 0, 0.5, 0.6403], ["Ag", "2g", 0, 0.5, 0.8564]], "relaxed_in": "r²SCAN", "starting_structure": "a calculated one from the Alexandria database"}, "ground_state": {"method": "r²SCAN", "program": "dft", "energy_above_hull_meV_per_atom": 66, "magnetic_order": "none"}, "notes_on_the_results": {"notes": ["The gradients are for atoms at rest. Vzz is the tensor's principal value of largest size, in 10²¹ V/m², and η its asymmetry. C_Q is the size of eQVzz/h, for ²⁵Mg, which has spin 5/2 and Q = +199 mb (Stone, IAEA, INDC(NDS)-0833, 2021). A site's number counts its element's sites in the structure's order. None is given as a value, since a gradient at Mg didn't settle.", "The gradient at Mg didn't settle, since its Vzz of about −0.03 changes by 0.05 on a coarser mesh of k-points.", "Vzz at other sites: Sr +2.73, Ag1 −0.24, Ag2 +2.68, Ag3 +2.81, Ag4 −8.96, Ag5 −8.29. Vzz at Ag1 is unsure, since it changes much with the k-points.", "At another element's site that isn't called unsure, a coarser mesh of k-points may change the gradient by up to a quarter, or by 0.04 × 10²¹ V/m² where it is small."]}, "run_times": {"this_property": ["r²SCAN single point with electric field gradients, 2 runs (10 atoms): 14 s (864 k-points) and 32 s (1,800 k-points) on 16 vCPUs (AMD EPYC)."]}}